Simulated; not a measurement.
{"formula": "CsRbSe5", "space_group": "Cm", "property": "spin–orbit splittings at the band edges", "method": {"name": "r²SCAN with spin–orbit coupling", "program": "dft", "known_error": "In our tests on 11 semiconductors with no atom heavier than tellurium, r²SCAN's split-off energies were typically 5% under the measured ones (in Carrier and Wei, arXiv:cond-mat/0403409), while its gaps are usually too narrow, and its spin splittings have had only one test against measurement (Sakano et al., arXiv:1205.3005)."}, "notes": ["The bands, and so the gap, were made self-consistent with spin–orbit coupling, with no atom moved.", "Coordinates of k are in the reciprocal axes of the conventional cell.", "The remaining notes are on the crystal's structure and ground state.", "The gap in r²SCAN+rVV10 is typically 20 to 30% too narrow, by our tests."], "structure": {"cell": {"a": 11.301, "b": 8.588, "c": 5.172, "beta": 116.88}, "sites": [["Cs", "2a", 0, 0, 0], ["Rb", "2a", 0.3642, 0, 0.7259], ["Se", "2a", 0.6806, 0, 0.367], ["Se", "4b", 0.1037, 0.2788, 0.6216], ["Se", "4b", 0.2623, 0.2754, 0.1132]], "relaxed_in": "r²SCAN+rVV10", "starting_structure": "a calculated one from the Open Quantum Materials Database"}, "values": {"r²SCAN_gap_without_the_coupling_eV": 1.16, "r²SCAN_gap_with_the_coupling_eV": 1.13, "valence_top_at": "Γ", "conduction_bottom_at": "near k = (1, 0.08, −0.5)", "valence_spin_splitting_meV": 0, "valence_spin_splitting_coefficient_α_eV_Å": "under 0.05", "conduction_spin_splitting_meV": 11, "conduction_spin_splitting_coefficient_α_eV_Å": 0.1}, "ground_state": {"method": "r²SCAN+rVV10", "program": "dft", "energy_above_hull_meV_per_atom": 13, "magnetic_order": "none"}, "notes_on_the_results": {"notes": ["Without the coupling, neither edge is a threefold level that lies clear of the other bands, so no split-off energy is given.", "Spins at the valence edge: the band's two branches lie within 1 meV of each other. Near Γ they have no splitting that is linear in k, or one with a coefficient under 0.05 eV Å. The fit gives about 0.013, which is too small to be resolved here.", "Spins at the conduction edge: the band's two branches lie 11 meV apart. The edge lies 0.061 Å⁻¹ from the zone-boundary point k = (1, 0, −0.5), where time reversal makes them meet, and 2.9 meV lower than the band there. Near that point they part by 2αk, with a linear coefficient α of 0.10 eV Å along [0 1 0] and next to nothing across it. The spins keep mostly to one axis, along [1 0 1]. Their component along it makes up 100% of their squared length, with each direction of k weighted by its splitting squared. Rashba's pattern makes up 45% of the spins' squared length, with the same weights."]}, "run_times": {"this_property": ["r²SCAN single point, 2 runs (7 atoms): 6 s (45 k-points) and 15 s (180 k-points) on 4 vCPUs (AMD EPYC).", "r²SCAN single point with band energies, 2 runs (7 atoms, 45 k-points): 9 s (bands at 16 k-points) and 18 s (bands at 79 k-points) on 4 vCPUs (AMD EPYC).", "r²SCAN+SOC single point with band energies (7 atoms, 45 k-points, with a search for the band edges over many further k-points): 31 s on 16 vCPUs (Intel Xeon).", "Together these used 11 vCPU-minutes."]}}